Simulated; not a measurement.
{"formula": "InPS4", "space_group": "I-4", "property": "vacancy", "of": {"defect": "In vacancy", "charge": 0}, "method": {"name": "r²SCAN supercell, relaxed in a fixed cell", "program": "dft", "known_error": "In 25 pure metals the vacancy's energy was 0.3 eV from the measured one on average and up to 1.1 eV off, and five vacancies other than O's in compounds with a gap were 0.2 to 1.1 eV too low; no alloy or metallic compound was checked, and of magnetic compounds only two oxides, whose O vacancies were 0.3 and 0.9 eV too high."}, "notes": ["Only the neutral defect was calculated, though in a crystal with a gap a charged one may cost less.", "The remaining notes are on the crystal's structure and ground state.", "The gap in r²SCAN is typically 20 to 30% too narrow, by our tests."], "caution": "The crystal's structure or ground state is in some doubt; see the notes after the results.", "values": {"formation_energy_with_its_atom_put_in_its_element_eV": null, "element_as": null, "change_of_net_moment_muB": null}, "structure": {"cell": {"a": 5.757, "c": 9.043}, "sites": [["In", "2a", 0, 0, 0], ["P", "2c", 0, 0.5, 0.25], ["S", "8g", 0.1953, 0.2688, 0.3693]], "relaxed_in": "r²SCAN", "starting_structure": "a measured one from the Crystallography Open Database"}, "ground_state": {"method": "r²SCAN", "program": "dft", "energy_above_hull_meV_per_atom": 0, "magnetic_order": "none"}, "notes_on_the_results": {"notes": ["Its energy isn't settled. Of the 39 atoms over 5.5 Å away, it moves 1 by more than the 0.5 Å that is allowed. The largest such move is S's 0.63 Å, so the supercell may be too small for it, or the crystal unstable. In a supercell of 60 atoms that repeats every 10.7 Å, the calculation gave 4.15 eV for the vacancy, against tetragonal In (space group I4/mmm). The cell's net moment changed by 1.00 μB. A lone vacancy's energy in this crystal may be very different, so nothing here counts as a value. A learned potential (PET-OMat) gave DFT its first guess. Three further starting structures for DFT had a new bond between two of the vacancy's anions, or one anion moved into the empty site. One of the second kind gave the lowest form.", "The remaining notes are on the crystal's structure and ground state.", "Learned potentials relaxed some other structures of this formula and put them higher, and DFT didn't calculate them, so one may still be lower."]}, "run_times": {"this_property": ["The learned potential PET-OMat, relaxations of a supercell with a vacancy (59 atoms, 1 defect position): 54 s on 16 vCPUs (Intel Xeon).", "r²SCAN relaxation in a fixed cell, 13 runs (4 k-points): from 21 s (60 atoms, 6 steps) to 75 s (59 atoms, 24 steps) on 16 vCPUs, summing to 9.7 min.", "r²SCAN single point, 14 runs (59 atoms, spin-polarised): from 17 s (4 k-points) to 49 s (12 k-points) on 16 vCPUs (AMD EPYC), summing to 5.3 min.", "r²SCAN single point, 2 runs (6 atoms): 6 s (40 k-points) and 10 s (120 k-points) on 4 vCPUs (AMD EPYC).", "Together these used 4.3 vCPU-hours.", "Its runs, timed or not, include those on the perfect crystal, but not any shared ones behind its element's energy."]}}